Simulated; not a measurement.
{"formula": "Ni7Cu4Zn", "space_group": "P-1", "property": "plasma frequency and Fermi velocity", "method": {"name": "r²SCAN", "program": "The DFT code and BoltzTraP2 26.3.1", "known_error": "In our tests on 28 metals, its plasma frequencies missed the measured ones by 13% in the median and were mostly too high, most of all in the magnets Fe and FeSn, at 1.7 and 2.6 times the measured."}, "notes": ["BoltzTraP2 interpolated the bands from 14594 irreducible k-points. The sums over the Fermi surface are at 300 K, without spin–orbit coupling. The plasma frequency is Drude's, unscreened. All electrons are taken to have one mean free path λ, which isn't calculated. Correlations that make electrons heavier are left out.", "These are the figures of the magnetic order that is given, and can change much with that order.", "The remaining notes are on the crystal's structure and ground state.", "r²SCAN can give a metal moments that are too large, or that the real one lacks, and can choose the wrong order."], "caution": "The crystal's structure or ground state is in some doubt; see the notes after the results.", "values": {"plasma_frequency_eV": 5.0, "rms_fermi_velocity_1e5_m_per_s": 3.35, "resistivity_times_mean_free_path_1e-16_ohm_m2": 10.0, "lowest_plasma_frequency_eV": 4.83, "highest_plasma_frequency_eV": 5.27, "resistivity_times_mean_free_path_along_best_axis_1e-16_ohm_m2": 8.49, "resistivity_times_mean_free_path_along_worst_axis_1e-16_ohm_m2": 11.5, "spin_polarisation_of_current_percent": 78}, "structure": {"cell": {"a": 4.301, "b": 5.001, "c": 6.583, "alpha": 100.98, "beta": 108.79, "gamma": 89.92}, "sites": [["Ni", "1a", 0, 0, 0], ["Ni", "2i", 0.0036, 0.1673, 0.6686], ["Ni", "2i", 0.4952, 0.2466, 0.9977], ["Ni", "2i", 0.5013, 0.4155, 0.6677], ["Cu", "2i", 0.0009, 0.668, 0.6648], ["Cu", "2i", 0.4999, 0.0835, 0.334], ["Zn", "1c", 0, 0.5, 0]], "relaxed_in": "r²SCAN", "starting_structure": "a calculated one from the Alexandria database"}, "ground_state": {"method": "r²SCAN", "program": "dft", "energy_above_hull_meV_per_atom": 51, "magnetic_order": "ferromagnetic", "kind_of_order_is_decided_in_this_method": false}, "notes_on_the_results": {"notes": ["The plasma frequency is 5.27 eV at 16° from [011], 4.89 at 6° from the normal to the bc plane and 4.83 at 6° from [01−1], with a root mean square of 5.00.", "The resistivity times λ is 8.49 × 10⁻¹⁶ Ω m² at 9° from [011], 10.7 at 10° from [1−11] and 11.5 at 17° from a, with a harmonic mean of 10.0.", "The mean plasma frequency is 4.72 eV for the majority spin and 1.65 eV for the minority spin, which add in squares. In these sums the two spins have 0.19 and 0.74 states per eV and atom, with root-mean-square velocities of 7.07 and 1.23 × 10⁵ m/s. With one relaxation time, the current's spin polarisation is 78%, in favour of the majority spin.", "The remaining notes are on the crystal's structure and ground state.", "The magnetic order is undecided, since the lowest states are too close to rank with confidence."]}, "run_times": {"this_property": ["r²SCAN single point with band energies, 77 runs (12 atoms, 768 k-points, spin-polarised): from 50 s (bands at 347 k-points) to 2.5 min (bands at 338 k-points) on 16 vCPUs, summing to 1.8 h.", "BoltzTraP2, band interpolation and Boltzmann transport, 3 runs (12 atoms, 19 bands): from 17 s (316 irreducible k-points) to 40 s (2,342 irreducible k-points) on 4 vCPUs (AMD EPYC), summing to 80 s.", "BoltzTraP2, band interpolation and Boltzmann transport, 2 runs (12 atoms, 19 bands): 2.4 min (6,752 irreducible k-points) and 11 min (14,594 irreducible k-points) on 32 vCPUs.", "Together these used 36 vCPU-hours."]}}